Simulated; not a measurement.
{"formula": "VIr", "space_group": "Cmmm", "property": "magnetic ordering temperature, exchange couplings and magnons", "method": {"name": "r²SCAN linear response, with a classical Monte Carlo", "program": "The DFT code and UppASD 6.0.2"}, "notes": ["The spins are turned slightly, with all the electrons free to relax, and the energy is mapped on E = −Σ J e·e over pairs of unit vectors, so a positive J favours parallel spins.", "The response is on a k-mesh of 1,728 points, with 52 empty bands and a smearing of 0.1 eV.", "The model leaves out anisotropy, which can hold a collinear order against a small gain.", "The Curie–Weiss temperature is much rougher than an ordering temperature, and can have the wrong sign where couplings compete.", "A coupling's neighbours are the number of such pairs that an atom of its first site has, on average.", "The values leave out spin–orbit coupling."], "caution": "Some of these results are doubtful; see the notes after them.", "structure": {"cell": {"a": 5.745, "b": 6.731, "c": 2.811}, "sites": [["V", "4g", 0.2034, 0, 0], ["Ir", "4j", 0, 0.2832, 0.5]], "relaxed_in": "r²SCAN", "starting_structure": "a measured one from the Crystallography Open Database"}, "values": {"neel_temperature_K": null, "mean_field_temperature_K": null, "curie_weiss_temperature_K": -62, "model_keeps_the_order": false, "magnon_bandwidth_meV": null, "mean_spins_with_what_they_induce_μB": {"V": 0.21}, "chief_couplings": [{"pair": "V–V", "distance_Å": 2.34, "neighbours": 1, "spins": "opposed", "J_meV": -8.5}, {"pair": "V–V", "distance_Å": 2.81, "neighbours": 2, "spins": "parallel", "J_meV": 0.7}, {"pair": "V–V", "distance_Å": 3.41, "neighbours": 2, "spins": "opposed", "J_meV": -0.38}, {"pair": "V–V", "distance_Å": 3.41, "neighbours": 1, "spins": "opposed", "J_meV": 0.06}, {"pair": "V–V", "distance_Å": 3.66, "neighbours": 2, "spins": "opposed", "J_meV": -0.6}, {"pair": "V–V", "distance_Å": 4.42, "neighbours": 4, "spins": "parallel", "J_meV": -0.6}, {"pair": "V–V", "distance_Å": 4.42, "neighbours": 6, "spins": "opposed", "J_meV": -0.1}, {"pair": "V–V", "distance_Å": 5.62, "neighbours": 2, "spins": "parallel", "J_meV": -0.7}, {"pair": "V–V", "distance_Å": 6.2, "neighbours": 2, "spins": "opposed", "J_meV": -0.7}]}, "ground_state": {"method": "r²SCAN", "program": "dft", "energy_above_hull_meV_per_atom": 0, "magnetic_order": "antiferromagnetic", "kind_of_order_is_decided_in_this_method": false}, "notes_on_the_results": {"notes": ["With all its spins parallel, the crystal lies 0.47 meV per spin above this order in r²SCAN, which is far less than in the model. So its spins don't follow the model, and none of these values can be relied on.", "No d or f shell in it has a moment of over 0.25 μB, so the model takes the atoms with the largest moments for its spins. Such moments needn't act as rigid spins, so its temperatures may be far off.", "In this calculation it is a metal.", "All of one atom's couplings add up to: V +10.1 meV. In such a sum each counts as positive where it favours this order. The model fades them out between 7 and 14 Å, and each sum is of the faded ones, though the chief couplings are given whole. In the model, parallel spins lie 13 meV per spin above this order, with the structure held.", "Cooled in UppASD, the model ends in a spiral or canted state, 0.81 meV per spin below this order. That gain is 13.8% of the cooled state's energy. In that state the V–V pairs at 4.42 Å that are parallel in this order have a mean cosine of 0.00, and the V–V pairs at 6.20 Å that are opposed in this order have a mean cosine of 0.00.", "In a classical Monte Carlo (UppASD) the cooled state orders at 11 K, against 45 K in mean field. Since that state isn't the collinear order that was calculated, neither of its temperatures is given as a value. Couplings from small turns may not hold so far from the calculated order, so they suggest only that turning some spins would lower it. Moments this small change their size as they turn, which the model leaves out, so the temperatures may be wrong by a factor of two or more.", "The remaining notes are on the crystal's structure and ground state.", "The magnetic order is undecided, since the lowest states are too close to rank with confidence. DFT often gives a metal weak moments that the real one lacks, so this one's may not be real."]}, "run_times": {"this_property": ["r²SCAN single point (4 atoms, 252 k-points, spin-polarised, light settings): 18 s on 4 vCPUs (AMD EPYC).", "r²SCAN single point with exchange couplings (4 atoms, 1,728 k-points, spin-polarised): 12 min on 16 vCPUs (AMD EPYC).", "UppASD, classical Heisenberg Monte Carlo temperature scan with the model's ground state (2 spins and 415 couplings per cell, supercells of some thousands of spins): 46 s on 16 vCPUs (AMD EPYC).", "Together these used 3.6 vCPU-hours."]}}